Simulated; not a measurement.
{"formula": "KIn2GaBr4", "space_group": "P2/m", "property": "band gap", "method": {"name": "HSE06, without phonons or spin–orbit coupling, but for the values that name the coupling", "program": "dft", "known_error": "In our tests on 31 oxides and halides of Zn, Cd, Ga, In, Ge, Sn or Sb, HSE06's gap was nearly always narrower than the measured one, by 0.55 eV on average."}, "notes": ["Coordinates of k are in the reciprocal axes of the conventional cell."], "structure": {"cell": {"a": 7.854, "b": 4.542, "c": 8.025, "beta": 109.07}, "sites": [["K", "1a", 0, 0, 0], ["In", "1f", 0, 0.5, 0.5], ["In", "1g", 0.5, 0, 0.5], ["Ga", "1e", 0.5, 0.5, 0], ["Br", "2m", 0.2588, 0, 0.7636], ["Br", "2n", 0.2514, 0.5, 0.2396]], "relaxed_in": "r²SCAN+rVV10", "starting_structure": "a calculated one from the Alexandria database"}, "values": {"band_gap_eV": 2.11, "gap_type": "direct", "valence_top_at": "zone-boundary point k = (0.5, 0.5, −0.5)", "conduction_bottom_at": "zone-boundary point k = (0.5, 0.5, −0.5)", "least_direct_gap_eV": 2.11, "band_gap_with_spin_orbit_eV": 2.08}, "ground_state": {"method": "r²SCAN+rVV10", "program": "dft", "energy_above_hull_meV_per_atom": 115, "band_gap_eV": 1.69, "magnetic_order": "none"}, "notes_on_the_results": {"notes": ["The valence bands are as high at Γ, to within 0.01 eV.", "The gap with spin–orbit coupling is HSE06's, less the 0.03 eV that the coupling takes from the gap in r²SCAN on this structure."]}, "run_times": {"this_property": ["HSE06 single point with band energies (8 atoms, 45 k-points, bands at 2 k-points): 13 s on 16 vCPUs (Intel Xeon).", "r²SCAN single point, 2 runs (8 atoms): 10 s (32 k-points) and 16 s (128 k-points) on 4 vCPUs (Intel Xeon).", "r²SCAN single point with band energies, 2 runs (8 atoms, 32 k-points): 10 s (bands at 23 k-points) and 15 s (bands at 96 k-points) on 4 vCPUs (Intel Xeon).", "r²SCAN+SOC single point with band energies (8 atoms, 32 k-points, with a search for the band edges over many further k-points): 14 s on 16 vCPUs (Intel Xeon).", "Together these used 11 vCPU-minutes.", "Of these, the runs added for a study of the band edges with spin–orbit coupling (methods run: r²SCAN, r²SCAN+SOC) used 7.1 vCPU-minutes.", "A calculation may also rest on runs that weren't added for it."]}}